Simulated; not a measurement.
{"formula": "MnPd9Al2", "space_group": "P4/mmm", "property": "orbital make-up of the electronic states", "method": {"name": "r²SCAN, with Löwdin's projections of the states", "program": "our DFT code", "known_error": "In our tests on 61 crystals, our DFT code and VASP agreed within 0.05 eV on a centre and 1 point on a share nine times in ten, but another choice of orbitals often changes a share by 10 to 60% of itself, and typically moves a centre by 0.1 eV, or by 0.3 for an early metal's d and 0.7 for a metal's p."}, "notes": ["Our DFT code projects the states on free atoms' orbitals, made orthogonal by Löwdin's method, and our own script averages over energy, so counts and shares are approximate.", "A shell's centre is the mean energy of the middle 80% of its filled states, over all its element's atoms, and its marks are the means around their 10% and 90% points. Its count includes its share of the bonds, so a formally empty shell has one too.", "Energies are from the Fermi level, and states are counted down to −12 eV, or −17 for Al 3p. A shell may have gaps between its marks, so its centre is a mean and needn't be a level. Weight in a distant band can pull a mark far out, and the centre too.", "Densities of states are of both spins, and are converged to about 5%, except beside narrow peaks and in dips. Those at the Fermi level are averaged over about 0.1 eV, so beside a steep edge they take in its tail.", "The rest of the states lies in shells that aren't named, such as most elements' outer s, or in no orbital, as between the atoms. Most metals' empty p shells aren't projected on, so their neighbours' counts and shares take in part of that weight.", "The remaining notes are on the crystal's structure and ground state.", "r²SCAN can give a metal moments that are too large, or that the real one lacks, and can choose the wrong order."], "caution": "The crystal's structure or ground state is in some doubt; see the notes after the results.", "structure": {"cell": {"a": 3.897, "c": 11.545}, "sites": [["Mn", "1a", 0, 0, 0], ["Pd", "1c", 0.5, 0.5, 0], ["Pd", "2e", 0, 0.5, 0.5], ["Pd", "2h", 0.5, 0.5, 0.3343], ["Pd", "4i", 0, 0.5, 0.1699], ["Al", "2g", 0, 0, 0.3346]], "relaxed_in": "r²SCAN", "starting_structure": "a calculated one, made by putting other elements into a structure from the Materials Project or the Crystallography Open Database and relaxing it with the learned potential PET-OMat"}, "values": {"filled_shells": {"Mn 3d": {"electrons_per_atom": 5.4, "centre_eV": -2.95, "lower_mark_eV": -4.7, "upper_mark_eV": -1.1}, "Pd 4d": {"electrons_per_atom": 9.3, "centre_eV": -2.81, "lower_mark_eV": -4.8, "upper_mark_eV": -0.8}, "Al 3p": {"electrons_per_atom": 1.9, "centre_eV": -3.94, "lower_mark_eV": -5.9, "upper_mark_eV": -1.2}}, "states_at_the_fermi_level_per_eV_per_atom": 0.78, "mean_states_per_eV_per_atom_in_ranges_from_the_fermi_level": {"−1.5 to 0 eV": 1.2, "−0.3 to 0 eV": 0.95, "0 to 0.3 eV": 0.56, "0 to 1.5 eV": 0.27}, "shares_at_the_fermi_level_percent": {"Pd 4d": 78, "Mn 3d": 3, "Al 3p": 3, "the rest": 16}, "states_at_the_fermi_level_per_eV_per_atom_of_its_element": {"Mn 3d": 0.29, "Pd 4d": 0.81, "Al 3p": 0.14}}, "ground_state": {"method": "r²SCAN", "program": "our DFT code", "energy_above_hull_meV_per_atom": 34, "magnetic_order": "ferromagnetic", "kind_of_order_is_decided_in_this_method": false}, "notes_on_the_results": {"notes": ["Within 1.5 eV of the Fermi level the density of states, per eV and atom and averaged over about 0.1 eV, is highest (1.96) at the lower end of that range. Within 1.5 eV of the Fermi level it is lowest (0.17) at +1.00 eV.", "The remaining notes are on the crystal's structure and ground state.", "The magnetic order is undecided, since the lowest states are too close to rank with confidence."]}, "run_times": {"this_property": ["Our DFT code, r²SCAN single point with density of states, 2 runs (12 atoms, 1,734-point k-mesh for the density of states, spin-polarised): 46 s (243 k-points) and 70 s (980 k-points) on 16 vCPUs (AMD EPYC)."]}}